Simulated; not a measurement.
{"formula": "LuP3O9", "space_group": "Cc", "property": "effective masses", "method": {"name": "r²SCAN without spin–orbit coupling or phonons, as the bare bands' conductivity masses, averaged over each edge's carriers at 300 K", "program": "The DFT code and BoltzTraP2 26.3.1", "known_error": "We have no test on bands as narrow as its holes', whose masses depend strongly on the functional, and whose real carriers often hop as small polarons, while in our tests the electrons' masses of 12 semiconductors were 8% off HSE06's."}, "notes": ["A carrier's mass is the harmonic mean over directions.", "The distance to the next band is the least at one k-point, among the states within 0.1 eV of the edge.", "r²SCAN puts lutetium's filled 4f level too high, so it may form the valence top here or mix into it, where a real crystal's doesn't.", "Coordinates of k are in the reciprocal axes of the conventional cell.", "The remaining notes are on the crystal's structure and ground state.", "The gap in r²SCAN is typically 20 to 30% too narrow, by our tests."], "caution": "Some of these results are doubtful; see the notes after them.", "values": {"electron_mass_mₑ": 0.54, "electron_masses_by_direction_mₑ": {"at 17° from [101]": 0.55, "across that direction": 0.54}, "electron_density_of_states_mass_mₑ": 0.54, "effective_density_of_conduction_states_at_300_K_per_cm3": 9.9e+18, "conduction_bottom_at": "Γ", "distance_to_the_next_conduction_band_eV": 1.2, "hole_mass_mₑ": 6.4, "hole_masses_by_direction_mₑ": {"along [10−1]": 2.9, "at 22° from the normal to the ab plane": 14, "along b": 23}, "hole_density_of_states_mass_mₑ": 11, "effective_density_of_valence_states_at_300_K_per_cm3": 8.9e+20, "valence_top_at": "Γ", "distance_to_the_next_valence_band_eV": 0.0}, "structure": {"cell": {"a": 14.032, "b": 6.687, "c": 9.972, "beta": 127.51}, "sites": [["Lu", "4a", 0, 0.2338, 0], ["P", "4a", 0.1499, 0.4129, 0.8336], ["P", "4a", 0.2574, 0.0778, 0.773], ["P", "4a", 0.3497, 0.3951, 0.6651], ["O", "4a", 0.0626, 0.3226, 0.8542], ["O", "4a", 0.1024, 0.4863, 0.1709], ["O", "4a", 0.1359, -0.0075, 0.1275], ["O", "4a", 0.2291, 0.4289, 0.4798], ["O", "4a", 0.2476, 0.2489, 0.876], ["O", "4a", 0.3213, 0.1828, 0.7037], ["O", "4a", 0.3441, 0.0718, 0.3988], ["O", "4a", 0.3633, 0.4531, 0.285], ["O", "4a", 0.4524, 0.3716, 0.6594]], "relaxed_in": "r²SCAN", "starting_structure": "a calculated one from the Materials Project"}, "ground_state": {"method": "r²SCAN", "program": "dft", "energy_above_hull_meV_per_atom": 11, "magnetic_order": "none"}, "notes_on_the_results": {"notes": ["HSE06 puts the valence top near k = (0.55, 0, −0.6), so the holes' masses may differ from these.", "The remaining notes are on the crystal's structure and ground state.", "The crystal lies 11 meV per atom above another structure of this formula, one from the Materials Project in space group P2_1/m."]}, "run_times": {"this_property": ["r²SCAN single point with band energies, 6 runs (26 atoms, 30 k-points): from 20 s (bands at 46 k-points) to 77 s (bands at 320 k-points) on 16 vCPUs (AMD EPYC), summing to 5.5 min.", "BoltzTraP2, band interpolation and Boltzmann transport (26 atoms, 8 bands, 673 irreducible k-points): 33 s on 4 vCPUs (AMD EPYC).", "Together these used 91 vCPU-minutes."]}}